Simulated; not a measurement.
{"formula": "SrPtSi3", "space_group": "I4mm", "property": "phonon-limited electrical resistivity", "method": {"name": "Harmonic phonons and their coupling to the electrons by linear response in r²SCAN, without spin–orbit coupling, and then the Boltzmann equation, whose result our own script scales to the converged plasma energy", "program": "dft", "known_error": "In our tests it gave 0.35 to 1.6 times the measured resistivities of 37 compounds, and typically 0.85 times."}, "notes": ["The mesh of phonons stands for a supercell 12 Å wide. The electrons' smearing of 0.4 eV, with which the phonons were calculated, can hide a weak charge-density wave. For the sums over the Fermi surface, the phonons and their coupling were interpolated onto a much denser mesh.", "The resistivity that is given without an axis is the inverse of the conductivity's mean over directions, the mean free path is a mean too, and the plasma energy a root mean square.", "Spin–orbit coupling is left out, which may matter with Pt.", "In our tests on 20 superconductors, λ in r²SCAN was typically 1.5 times the value inferred from experiment."], "caution": "Some of these results are doubtful; see the notes after them.", "structure": {"cell": {"a": 4.32, "c": 9.909}, "sites": [["Sr", "2a", 0, 0, 0], ["Pt", "2a", 0, 0, 0.3554], ["Si", "2a", 0, 0, 0.6028], ["Si", "4b", 0, 0.5, 0.2428]], "relaxed_in": "r²SCAN", "starting_structure": "a calculated one, made by putting other elements into a structure from the Materials Project or the Crystallography Open Database and relaxing it with the learned potential PET-OMat"}, "values": {"resistivity_300K_microohm_cm": 23, "resistivity_by_axis_300K_microohm_cm": {"a": 21, "c": 30}, "resistivity_rise_300K_percent_per_K": 0.39, "resistivity_77K_microohm_cm": 2.7, "resistivity_of_8nm_wire_along_best_of_three_axes_300K_microohm_cm": 37, "current_weighted_mean_free_path_300K_nm": 7.7, "drude_lifetime_300K_fs": 9.2, "electronic_thermal_conductivity_by_wiedemann_franz_300K_W_per_m_K": 32, "plasma_energy_eV": 4.8, "plasma_energy_by_axis_eV": {"a": 5.1, "c": 4.1}, "root_mean_square_fermi_speed_1e6_m_per_s": 0.74, "states_of_both_spins_at_fermi_level_per_eV_per_atom": 0.3, "electron_phonon_coupling_lambda": 0.51, "transport_electron_phonon_coupling": 0.49, "phonon_energy_below_which_half_of_the_transport_coupling_lies_meV": 23, "phonon_energy_below_which_half_of_the_resistivity_at_77K_lies_meV": 15}, "ground_state": {"method": "r²SCAN", "program": "dft", "energy_above_hull_meV_per_atom": 0, "magnetic_order": "none"}, "notes_on_the_results": {"notes": ["In μΩ cm, the resistivity is 1207 times the transport coupling, λ_tr, over the square of the plasma energy in eV, times 0.92 for how fully 300 K excites the phonons, and times 0.98 for the rest: the current favours the states that scatter least, and the bands change within kT of the Fermi level. The rise with temperature and the value at 77 K are by Ziman's formula, which at 77 K lay 10 to 80% above the full Boltzmann equation in our tests.", "The wire is a square one along a, the best of three directions at right angles, whose walls scatter every electron diffusely. Wires in other directions may differ: in our two tests on cubic metals, they gave up to 7% more in NiAl, and about twice as much in ReO₃.", "The mean free path isn't scaled to the converged plasma energy, and its convergence with the mesh for the Fermi surface wasn't checked. With an eighth of the points on the mesh for the Fermi surface, the resistivity comes out within 1%, and the wire's differs by under 1%. The full mesh's density of states is within 3% of the converged one. The phonons' own mesh wasn't refined. At q = (0.5, 0, 0.5) in the reciprocal axes of the cell that is given, where a distortion would double the primitive cell, the phonons are merely interpolated, so an instability there could be missed."]}, "run_times": {"this_property": ["r²SCAN single point, 2 runs (5 atoms): 5 s (128 k-points) and 11 s (972 k-points) on 4 vCPUs (Intel Xeon).", "r²SCAN relaxation (5 atoms, 400 k-points, 4 steps): 11 s on 4 vCPUs (Intel Xeon).", "r²SCAN DFPT electron–phonon coupling with its ground state, Boltzmann resistivity and Eliashberg equations (5 atoms, 432 k-points, 16-point q-mesh, 8,192-point fine k- and q-mesh): 37 min on 16 vCPUs (Intel Xeon).", "Together these used 10 vCPU-hours."]}}